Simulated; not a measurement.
{"formula": "Li3MnRuO6", "space_group": "C2", "property": "Bader charges", "method": {"name": "r²SCAN+U (U = 1.7 eV on Mn), with Bader's analysis of the density", "program": "our DFT code", "known_error": "In our tests on over 100 crystals, our DFT code's and VASP's mean charges of an element differed by 0.01 e in the median, and by about 0.3 e at most, in perchlorates, where our DFT code's match a calculation with all the electrons."}, "notes": ["A Bader charge is not an oxidation state: in a salt it's usually smaller, and in an alloy it also counts how the atoms share the space.", "Our own script averages the atoms' charges, and gives any maximum of the density on a bond between two like atoms of a non-metal or metalloid to those atoms.", "The remaining notes are on the crystal's structure and ground state.", "r²SCAN+U can choose the wrong magnetic order, or give one to a crystal that really has none."], "caution": "The crystal's structure or ground state is in some doubt; see the notes after the results.", "values": {"mean_charges_e": {"Li": 0.91, "Mn": 1.98, "Ru": 2.09, "O": -1.13}, "mean_basin_volumes_Å3": {"Li": 3.0, "Mn": 6.6, "Ru": 9.8, "O": 13.2}}, "structure": {"cell": {"a": 4.948, "b": 8.813, "c": 5.028, "beta": 107.29}, "sites": [["Li", "2a", 0, 0, 0], ["Li", "2a", 0, 0.3191, 0], ["Li", "2b", 0, 0.1532, 0.5], ["Mn", "2b", 0, 0.4895, 0.5], ["Ru", "2b", 0, 0.8162, 0.5], ["O", "4c", 0.2227, 0.6499, 0.7147], ["O", "4c", 0.2376, 0.3402, 0.7218], ["O", "4c", 0.2519, 0.4707, 0.279]], "relaxed_in": "r²SCAN+U (U = 1.7 eV on Mn)", "starting_structure": "a calculated one from the Open Quantum Materials Database"}, "ground_state": {"method": "r²SCAN+U", "program": "our DFT code", "energy_above_hull_meV_per_atom": 35, "magnetic_order": "ferrimagnetic"}, "notes_on_the_results": {"notes": ["The remaining notes are on the crystal's structure and ground state.", "The crystal has moments on Ru, which has no U, and in our tests on such compounds the gap in r²SCAN+U was typically a third of HSE06's.", "The ground state leaves out spin–orbit coupling, which is strong on Ru, and can change or remove the moments, and with them the order and any gap."]}, "run_times": {"this_property": ["Our DFT code, r²SCAN+U single point with Bader charges (11 atoms, 450 k-points, spin-polarised): 36 s on 16 vCPUs (Intel Xeon)."]}}